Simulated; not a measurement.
{"formula": "MgTa2Ir3Sb3", "space_group": "Cc", "property": "point defect", "of": {"defect": "As on Sb's site", "site": ["Sb", "4a", 0.2662, 0.4198, 0.7488]}, "method": {"name": "DD-RSH-CAM supercell at one k-point, with the atoms held where r²SCAN left them after a search in PBEsol, and corrected for its size", "program": "VASP 6.6.1, with our DFT code for the band gap and the permittivities, and pydefect 0.10.1 for the correction"}, "notes": ["An electron that might trap itself beside it wasn't sought. Only the nearest neighbours are listed, so longer bonds may be left out."], "caution": "The crystal's structure or ground state is in some doubt; see the notes after the results.", "structure": {"cell": {"a": 7.608, "b": 13.17, "c": 7.614, "beta": 109.51}, "sites": [["Mg", "4a", 0, 0.0856, 0], ["Ta", "4a", 0.0027, 0.2517, 0.5052], ["Ta", "4a", 0.0048, 0.4168, 0.0051], ["Ir", "4a", 0.3644, 0.4065, 0.1145], ["Ir", "4a", 0.3721, 0.2402, 0.6373], ["Ir", "4a", 0.3969, 0.0833, 0.1368], ["Sb", "4a", 0.2417, 0.0774, 0.7565], ["Sb", "4a", 0.2508, 0.2468, 0.2578], ["Sb", "4a", 0.2662, 0.4198, 0.7488]], "relaxed_in": "r²SCAN", "starting_structure": "a calculated one from the Open Quantum Materials Database"}, "values": {"host_band_gap_eV": 1.38, "stable_charges": [0], "transition_levels": []}, "ground_state": {"method": "r²SCAN", "program": "our DFT code", "energy_above_hull_meV_per_atom": 0, "magnetic_order": "none"}, "notes_on_the_results": {"notes": ["Charges from +2 to −2 were calculated, in a supercell of 54 atoms whose images lie 9.8 Å apart. There, at one mean-value k-point, away from Γ, VASP relaxed 17 defect structures with PBEsol, and then, with r²SCAN, the best at each charge that the defect held. A relaxation stops, often at its first step in the second functional, once it is predicted to gain under 4 meV more in the first or 8 meV in the second, and that gain is counted. One that runs out of steps may have up to 50 meV left. The size correction (after Kumagai and Oba) uses a static permittivity of 22 to 23 by axis. Of three sites it is on the one that is lowest at a charge of 0, by 0.05 and 0.06 eV in PBEsol. Its other charges were started only there, and on another site its levels may differ.", "VASP then ran DD-RSH-CAM on one of the defect's structures and on the perfect cell, with the atoms held. Those are the states that were stable in r²SCAN or might become so, and the hybrid hasn't tested any other charge. The valence-band top is the perfect cell's highest level, moved by r²SCAN's step from its k-point to the true top, and the gap of 1.4 eV is DD-RSH-CAM's by our DFT code. These values leave out spin–orbit coupling, which narrows the ground state's gap by 0.10 eV. DD-RSH-CAM's share of exact exchange falls from 100% at short range to 6% at long range, which is the inverse of the crystal's electronic permittivity, and is half way between at 0.3 Å. Where a band edge is made of d levels whose shell isn't full, DD-RSH-CAM's gap can be far too wide: by 1 to 3 eV in the monoxides from MnO to NiO (Liu et al., 2020, J. Phys.: Condens. Matter 32, 015502). In our tests it is 0.7 eV too wide in TiO₂, whose shell is empty, and in LiCoO₂, whose cobalt has no moment, it is 6.5 eV where HSE06 gives 4.2.", "The defect is neutral at every Fermi level, with no level found in the gap. No positive state was found to be stable in the gap. No negative state was found to be stable in the gap.", "Counting from the valence-band top, the study from r²SCAN's energies, in HSE06's gap of 1.5 eV, has no level in the gap.", "At a charge of 0, it has 4 Ir at 2.57 to 2.69 Å, 2 Mg at 2.97 to 3.01 Å and 3 Ta at 3.06 to 3.12 Å, where Sb had 4 Ir at 2.64 to 2.72 Å, 2 Mg at 3.00 to 3.05 Å and 3 Ta at 3.09 to 3.14 Å.", "The remaining notes are on the crystal's structure and ground state.", "Without spin–orbit coupling, a narrow gap in r²SCAN of a compound of Sb, Te, Hg or Tl can be too wide as well as too narrow."], "on_the_method": {"known_error": "This sort of defect wasn't checked systematically, but donors' levels deeper than 0.1 eV were 0.4 eV from measured ones on average, and anion vacancies' 0.2 eV."}}, "run_times": {"this_property": ["Our DFT code, r²SCAN DFPT permittivity and Born charges with their ground state (18 atoms, 4×4×4 k-mesh, further k-points of its own for the field's response): 2.7 min on 16 vCPUs (Intel Xeon).", "Our DFT code, RPA@r²SCAN dielectric matrix at one q-point with its ground state (18 atoms, 1 k-point, 1,500 empty bands, 150 eV screening cutoff): 43 s on 16 vCPUs (Intel Xeon).", "Our DFT code, DD-RSH-CAM single point (18 atoms, 36 k-points): 8.2 min on 16 vCPUs (Intel Xeon).", "Our DFT code, DD-RSH-CAM's screened stand-in single point with band energies (18 atoms, 36 k-points, bands at 2 k-points): 4.9 min on 16 vCPUs (Intel Xeon).", "Our DFT code, r²SCAN single point (18 atoms, 3×3×3 k-mesh): 22 s on 4 vCPUs (Intel Xeon).", "Our DFT code, HSE06 single point with band energies (18 atoms, 36 k-points, bands at 2 k-points): 4.2 min on 16 vCPUs (Intel Xeon).", "Our DFT code, r²SCAN single point with band energies (18 atoms, 63 k-points, bands at 4 k-points): 38 s on 4 vCPUs (Intel Xeon).", "Our DFT code, r²SCAN DFPT Γ-point phonons, permittivity and Born charges with their ground state (18 atoms, 4×4×4 k-mesh, further k-points of its own for the field's response): 5.5 min on 16 vCPUs (Intel Xeon).", "pydefect, finite-size charge corrections, 12 runs: 1 to 3 s each on 4 vCPUs, summing to 23 s.", "Its runs, timed or not, include those on the perfect crystal, and the semilocal search for the defect's structures."]}}